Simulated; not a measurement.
{"defect": "a dangling bond on Si, backed by two N and one O", "passivant": "NH₂", "place": "3.4 Å into the amorphous Si₂N₂O from interface 2, Si(001) under Si₂N₂O", "stack": "Si₂N₂O on Si(001)", "series": ["one dangling bond's passivants (at H176, a dangling bond on Si, backed by two N and one O) in a stack of Si₂N₂O on Si(001), by the passivant", "NH₂ on the dangling bonds in a stack of Si₂N₂O on Si(001)"], "model": "The clean cell has 244 atoms and is 11.5 × 11.5 Å in the plane. It repeats 18 Å of Si and 10 Å of amorphous Si₂N₂O, with no vacuum. In the plane the Si has r²SCAN's lattice constant (a = 5.444 Å). The film is one small, fully bonded network of about 2.9 g/cm³, which stands in for the glass. The channel's atoms with one, two and three bonds to O or N number 2, 6 and 1 at interface 1, and 2, 6 and 1 at interface 2. The cell is one of 48 networks that were annealed by switching bonds under a model of springs, with eight H atoms on chosen sorts of site. The learned potential PET-MAD relaxed the lowest, and r²SCAN chose among eight for a low energy, a clean gap, a small field in the channel and a usual density. The first choice broke bonds as it aged, and this is a later one. The cell was aged until 47 anneals and pushes with PET-MAD proposed nothing that r²SCAN put 0.01 eV lower. r²SCAN then relaxed its atoms and its period. A real interface has many local structures, and this is only one.", "method": "Plane-wave PAW DFT in our DFT code, with waves that fade out about a cutoff of 510 eV and end at 561, the one k-point (¼, ¼, ¼) and 0.01 eV of Gaussian smearing. The meta-GGA r²SCAN and the screened hybrid HSE06 each relaxed all the atoms, at a fixed lattice. The learned potential PET-MAD, which knows no charge, relaxed 12 starts of the bare defect and 62 with the passivant, and proposed their forms. Rough neutral single points, and then the relaxed states' orbitals, suggested which charges could be stable with the Fermi level between about -1.6 and 2.7 eV on HSE06's scale below. No charge past ±4 was tried, nor past ±2 in a cell that differs from the clean one only by an O atom or an added H. r²SCAN relaxed the likeliest forms, and any that were built by rule, with the charge +1, 0 or −1 when bare and 0 with the passivant. In each charge that the passivated one held, it also relaxed any new form among the lowest two that another learned potential found from those forms and 32 or more distortions. For the passivated defect that search had two rounds, whose starts and forms are counted together, repeats included. The second had more and other distortions, and handed up to twice as many forms to r²SCAN. HSE06 relaxed the lowest of them, and further starts. Each charge's lowest state was then solved again with a free spin and a search for lower electronic states. A charge counts only if it stays at the defect, and its periodic images are removed by this study's own solution of Komsa and Pasquarello's model for layered dielectrics. The single points are only of the charges that HSE06 holds. So small a cell can't show a shallow level. A layer's band edges are calculated apart, in the same functional on a k-mesh, and lined up by the potential at its inner atoms. They are the bulk material's, and lack a thin layer's confinement, though a monolayer's are those of the lone sheet. A crystal's have r²SCAN's shift from spin–orbit coupling, which nothing else has, and a glass's lie in the tails of its bands. No energy has vibrations or temperature.", "known_errors": "Against 10 measured activation energies of H₂'s reaction with dangling bonds and of the H's loss, with zero-point terms, HSE06 was 0.35 eV off on average (16% of their size). That missed our marks, but beat predicting no change between like cases. The others' mean misses were: HISS 0.36 eV (17%), r²SCAN 0.39 eV (18%). At the Si and Ge of a channel, its barriers counted from H₂ in the gas were on average 0.33 eV too low (21%), and its energies to free an H atom 0.48 eV too high (18%). Some of the measured barriers count from H₂ dissolved in the oxide, which could move that first error by 0.1 eV (6%) either way. Those are all in Si, SiGe, SiC or SiO₂, and no other material's, passivant's or step's energy was checked. r²SCAN's anharmonic X–H stretches were on average 2.6% from 12 measured ones, some of them on free surfaces. That failed our check, as it did no better between like cases than predicting no change. Against 10 measured levels of dangling bonds at Si and SiC under SiO₂, HSE06 was 0.58 eV off on average (28% of the gap). That failed our check, as it did no better between like cases than predicting no change. On Si its +1/0 levels were on average 0.31 eV too low (28%), and its 0/−1 levels 0.13 eV too high (12%). On SiC those of a C adatom over a second-layer C, which may not be the measured centre, were 2.01 eV too high (62%). Against 46 measured levels of main-group defects in bulk crystals, placed in the middle of such stacks' channels, HSE06 gave a value for 43, and was 0.13 eV off on average (7% of the gap). That missed our marks, but beat predicting no change between like cases. Against 24 measured levels of transition metals placed likewise, HSE06 was 0.18 eV off on average (13% of the gap). That passed our check. Against 9 measured levels in insulators, which are less surely assigned, HSE06 gave a value for 7, and was 0.54 eV off on average (8% of the insulator's calculated gap), mostly too low. That missed our marks, but beat predicting no change between like cases. Against 36 measured valence offsets at insulators, HSE06 was 0.73 eV off on average (36% of their size), mostly too low. That missed our marks, but beat predicting no change between like cases. HSE06's isotropic hyperfine couplings were a median of 22% from 9 measured ones. That missed our marks, but beat predicting no change between like cases. A 4×4 k-mesh moved r²SCAN's formation energies of seven defects by up to 0.03 eV (about 1%) in a stack on Si that is 12 Å wide, and a Si vacancy's by 0.18 eV (about 5%) in one of 11 Å. The search for forms had one round unless the method says two, and it can miss a lower one, above all in a glass. After one round, a harder search put some charge over 0.1 eV lower in r²SCAN in 18 of 70 random defects, by 0.55 eV on average (19% of those formation energies) and up to 1.3. After two, a third round did so in 8 of 50 others, by 0.47 eV on average (23% of those formation energies) and up to 1.0. A state with fewer than two unpaired electrons had our DFT code's light search for lower electronic states, and its standard one lowered none of 180 such states. In 139 defects, VASP's r²SCAN levels on the same structures differed by 0.02 eV on average (0.8% of the first layer's HSE06 gap). In 73 cases drawn at random, a wider search from another seed found a passivated form over 0.1 eV lower in r²SCAN for 21, by up to 3.44 eV (74% of its binding energy). In 69 cases, VASP's r²SCAN binding energy on the same structures differed by 0.03 eV on average (0.5%).", "notes": ["The stack was built round an H atom at this site, so a larger passivant may have less room than one that was there as the insulator grew.", "In each charge the search preferred forms in which the passivant stays as a cap on that atom. One with other bonds can be lower.", "In HSE06 the passivant isn't only a cap, as it also bonds to other atoms: in charge 0, Si193. Such a charge's energies aren't those of one bond.", "Bare: The defect may have further levels in its own layer's wider gap, since a charge whose orbital lies in the bands of Si can't be kept on it here.", "Bare: At a level outside the gap of Si, one of the two charges would in time give its carrier to those bands. It stays at the defect here, since this thin cell's gap is wider or its own atoms hold it.", "With the passivant: No other charge was run, as no form had an orbital at the defect that could take one in that range. This cell can't show a shallow level.", "With the passivant: The defect may have further levels in its own layer's wider gap, since a charge whose orbital lies in the bands of Si can't be kept on it here.", "Bare: In a separate study of the same states, a cell of twice the area moved HSE06's level 0/−1 by -0.14 eV (12% of the gap). So the levels aren't converged to better than that."], "conventions": "Edges, levels and orbitals count from each functional's own valence edge of Si, where that layer comes nearest to the bare defect. A built-in field makes that edge vary with depth, which moves any energy that changes the charge. A binding energy is what it takes to remove the passivant, and a reaction energy is negative where passivation gives energy off. An energy at an edge or at mid-gap has the Fermi level there in Si, and each defect in its lowest held charge. Atoms keep their numbers in the clean stack, added ones follow those, and z runs across the layers. Each near atom is at its periodic image nearest the defect, so a bond may cross the cell's edge. An IAO charge is an atom's charge in our DFT code's intrinsic atomic orbitals.", "band_edges_eV": {"HSE06": {"Si": {"valence": 0.0, "conduction": 1.13}, "amorphous Si₂N₂O": {"valence": -1.66, "conduction": 3.35}}, "HISS": {"Si": {"valence": 0.0, "conduction": 1.41}, "amorphous Si₂N₂O": {"valence": -1.96, "conduction": 3.93}}, "TASK": {"Si": {"valence": 0.0, "conduction": 1.0}, "amorphous Si₂N₂O": {"valence": -1.54, "conduction": 3.76}}, "r²SCAN": {"Si": {"valence": 0.0, "conduction": 0.76}, "amorphous Si₂N₂O": {"valence": -1.3, "conduction": 2.77}}, "G₀W₀ from HSE06, in the bulk crystal, on HSE06's scale, with no like correction to the defect's levels": {"known_error": "G₀W₀'s edges aren't shown to be better than the hybrids'. It has no vertex terms or vibrations, its gap of Si is 1.41 eV, or 26% over the 1.12 measured at room temperature, and a start from r²SCAN made seven crystals' gaps 6 to 15% narrower.", "Si": {"valence": -0.55, "conduction": 0.86}}}, "binding_energy_eV": {"against a free NH₂ radical": {"with both in charge 0": {"HSE06": 3.45, "HISS": 3.58, "r²SCAN": 3.48}, "at the valence edge": {"HSE06": 1.66, "HISS": 1.59, "r²SCAN": 2.13}, "at mid-gap": {"HSE06": 2.22, "HISS": 2.29, "r²SCAN": 2.51}, "at the conduction edge": {"HSE06": 2.79, "HISS": 3.0, "r²SCAN": 2.89}}}, "reaction_energy_at_mid-gap_eV": {"exchanging atoms with N₂ molecules and H₂ molecules": {"HSE06": -0.74, "HISS": -0.94, "r²SCAN": -1.03}, "from NH₃, giving off 1/2 H₂": {"HSE06": 0.37, "HISS": 0.29, "r²SCAN": -0.04}}, "effect on the gap of Si": {"bare, it has the charge +1 across the gap, as a fixed charge or an ionised donor; with the passivant, it is neutral across the gap": ["HSE06", "HISS", "r²SCAN"]}, "lowest_held_charges_as_the_Fermi_level_rises_through_that_gap": {"bare": {"HSE06": ["+1"], "HISS": ["+1"], "TASK": ["+1"], "r²SCAN": ["+1"]}, "passivated": {"HSE06": ["0"], "HISS": ["0"], "r²SCAN": ["0"]}}, "charge_transition_levels_eV": {"bare": {"+1/0, which are never the lowest together in HSE06": {"HSE06": 1.79, "HISS": 1.99, "TASK": 1.58, "r²SCAN": 1.35}, "+1/−1": {"HSE06": 1.62, "HISS": 1.93, "TASK": 1.48, "r²SCAN": 1.27}}, "passivated": "No deep level was found."}, "agreement_of_the_functionals": {"spread_of_the_binding_energy_at_mid-gap": "0.29 eV, or 13% of HSE06's binding energy", "all_give_the_reaction_with_the_elements_one_sign": true, "all_give_one_effect_on_the_gap": true}, "bare_at_mid-gap_in_HSE06": [{"charge": "+1", "net_spin_moment_mu_B": 0, "atoms": [{"atom": "Si175", "bonds_angstrom": {"N151": 1.644, "O232": 1.66, "N160": 1.718, "N162": 1.849}, "bond_angles_degrees": [87.7, 91.8, 114.7, 114.8, 120.2, 121.2], "iao_charge": 1.61, "iao_charge_in_the_clean_stack": 1.38}], "new_bonds_angstrom": {"N162–Si175": 1.85}, "largest_move_of_a_host_atom_angstrom": {"within 5 Å": 0.67, "beyond": 0.11}, "included_correction_for_periodic_images_eV": 0.12}], "passivated_in_HSE06": [{"charge": "0", "net_spin_moment_mu_B": 0, "atoms": [{"atom": "N245", "bonds_angstrom": {"H246": 1.014, "H247": 1.024, "Si175": 1.765, "Si193": 1.977}, "bond_angles_degrees": [100.9, 101.8, 103.2, 106.2, 108.1, 132.3], "iao_charge": -0.84}, {"atom": "H246", "bonds_angstrom": {"N245": 1.014}, "iao_charge": 0.33}, {"atom": "H247", "bonds_angstrom": {"N245": 1.024}, "iao_charge": 0.32}, {"atom": "Si175", "bonds_angstrom": {"O232": 1.666, "N151": 1.682, "N160": 1.732, "N245": 1.765}, "bond_angles_degrees": [91.1, 104.0, 107.0, 116.5, 116.8, 120.4], "iao_charge": 1.6, "iao_charge_in_the_clean_stack": 1.38}], "new_bonds_angstrom": {"Si175–N245": 1.77, "Si193–N245": 1.98, "N245–H246": 1.01, "N245–H247": 1.02}, "largest_move_of_a_host_atom_angstrom": {"within 5 Å": 0.43, "beyond": 0.14}, "included_correction_for_periodic_images_eV": 0.0, "near_atoms_angstrom": {"N245": [-0.25, 0.31, -0.15], "H247": [0.71, 0.67, -0.21], "H246": [-0.44, 0.42, 0.84], "Si175": [-0.02, -1.4, -0.49], "O232": [1.22, -1.48, 0.62], "Si193": [-1.31, 1.72, -1.05], "N151": [0.31, -1.45, -2.14], "O243": [-1.83, 1.93, 0.51], "N160": [-1.38, -2.44, -0.22], "O222": [-1.16, 0.81, -2.45], "Si186": [0.18, 0.07, -2.88], "O228": [1.38, 0.98, -2.39], "H172": [3.03, -0.3, 0.08], "N126": [-0.01, 2.92, -1.08], "N171": [3.07, 0.66, -0.22], "O229": [0.07, 1.89, 2.71], "Si198": [1.28, -2.81, 1.58], "N164": [1.85, 2.92, 0.94], "Si214": [-2.91, 1.43, 1.53], "Si219": [2.89, 1.16, -1.85], "Si187": [3.13, 1.83, 1.04], "Si192": [-0.78, -3.7, 0.83], "N162": [0.9, -3.96, 0.34]}}], "hydrogen's_vibrations_in_r²SCAN": {"charge": "0", "stretches_with_only_that_bond's_atoms_moving_per_cm": [{"bond": "N245–H247", "length_angstrom": 1.026, "with_H": {"harmonic": 3341, "anharmonic_fundamental": 3170}, "with_D": {"harmonic": 2441, "anharmonic_fundamental": 2350}}]}, "run_times": ["r²SCAN relaxation in our DFT code, 10 runs (243 to 244 atoms): 43 to 287 s each on 16 vCPUs (AMD EPYC, Intel Xeon).", "search of the defect's forms with the learned potential PET-MAD, 3 runs (243 to 246 atoms): 242 to 443 s each on 16 vCPUs (AMD EPYC, Intel Xeon).", "r²SCAN single point with a search for lower states in our DFT code, 4 runs (243 to 244 atoms): 87 to 115 s each on 16 vCPUs (AMD EPYC).", "r²SCAN rough single points on the proposed forms in our DFT code, 7 runs (243 to 246 atoms): 40 to 98 s each on 16 vCPUs (AMD EPYC, AMD EPYC 9755).", "HSE06 relaxation in our DFT code (244 atoms): 251 s on 16 vCPUs (AMD EPYC).", "HSE06 single point with a search for lower states in our DFT code (244 atoms): 364 s on 32 vCPUs (AMD EPYC).", "HSE06 relaxation in our DFT code, 3 runs (243 atoms): 13 to 21 s each on one H200.", "HSE06 single point with a search for lower states in our DFT code, 3 runs (243 atoms): 30 to 39 s each on one H200.", "HISS single point with a search for lower states in our DFT code, 4 runs (243 to 244 atoms): 365 to 423 s each on 32 vCPUs (AMD EPYC).", "TASK single point with a search for lower states in our DFT code, 4 runs (243 to 244 atoms): 93 to 306 s each on 16 vCPUs (AMD EPYC, Intel Xeon).", "r²SCAN relaxation in our DFT code, 7 runs (246 atoms): 11 to 17 s each on one H100.", "relaxations with a learned potential, and not DFT, 2 runs (246 atoms): 5 to 15 s each on one shared H100.", "r²SCAN single point with a search for lower states in our DFT code (246 atoms): 10 s on one H100.", "HSE06 relaxation in our DFT code (246 atoms): 16 s on one H100.", "HSE06 single point with a search for lower states in our DFT code (246 atoms): 30 s on one H100.", "HISS single point with a search for lower states in our DFT code (246 atoms): 48 s on one H100.", "r²SCAN displacements of hydrogen in our DFT code (246 atoms): 311 s on 16 vCPUs (AMD EPYC 9755)."]}